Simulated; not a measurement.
{"property": "binding energies and charge levels of a defect pair", "host": "monoclinic HfO₂", "formula": "HfO2", "space_group": "P2_1/c", "defect": "Mg on a site of Hf next to Sc on a site of Hf", "symbol": "Mg_Hf–Sc_Hf", "method": "The defects' values and the gaps are calculated by DFT, and not measured. The main ones are the hybrid HSE06's, with PBE0's and r²SCAN's beside them where those were obtained. The program is the DFT code, a plane-wave PAW code, at 420 eV, with one mean-value k-point in each supercell. In every functional the cell is held at r²SCAN's lattice, and the host's sites and the distances between them are r²SCAN's. At each charge r²SCAN relaxed many starts in the small cell (sites, bonds made or broken, spins and random moves), and the best of those in the main cell. HSE06 then relaxed the best few at the charges that might be stable, with further starts where a carrier might settle on one atom. PBE0, whose gap is wider, relaxed HSE06's lowest states again. Charged cells have Kumagai and Oba's correction (Phys. Rev. B 89, 195205), by our own code, with the static permittivity. Band edges are the perfect crystal's in the same functional, a hybrid's from a coarse mesh plus r²SCAN's change to a fine one, and they aren't shifted to the measured gap. As a check of the size, r²SCAN's lowest structures were relaxed again in the large cell. There is no spin–orbit coupling, dispersion term or vibrational energy. Each run's spin is collinear and fixed. Open shells with no net spin were tried only on dangling bonds in a covalent crystal, or where some moments had turned over by themselves. Holes on separate anions were mostly tried only with parallel spins, so their net spin is undecided.", "known_error": "Against 60 measured levels of pairs, most of them in Si and none a deep one in an oxide, this method's HSE06 missed by 0.09 eV on average and by at most 0.42, so close levels or spins may be in the wrong order, and 14 of the 60 came out metastable or at or beyond a band's edge. Against 18 measured binding energies HSE06 missed by 0.21 eV on average and by at most 0.74, nearly always binding too strongly. Other functionals' values weren't checked against measurements. Levels in wide-gap oxides and nitrides are probably less sure, since they move with the share of exact exchange. The large cell moved about 95% of r²SCAN's levels and bindings by 0.09 eV or less, though it tends to move a layered host's further. Searching 61 defects again, with three times the random moves, found a lower state in HSE06 for 5 of them, by 0.2 to 0.5 eV, and at 7 of 183 stable charges.", "definitions": "The two parts are nearest neighbours of their kinds of site, and an interstitial lies beside its partner or on an atom beside it. A binding energy is the separate parts' energy less the pair's, so it's positive where they attract. At a fixed charge the parts share it in the cheapest way that their counted states allow, which may leave a hole (h⁺) or an electron (e⁻) to the crystal. At a given Fermi level each has its own stable charge, and electrons come and go at that level. A neutral defect is the lowest of its neutral state and its charged ones with their carriers given to the crystal, at the band's edge or self-trapped. Each charge has the lowest sites, shape and spin that were found for it, so a level may join states on unlike sites. Levels are thermodynamic. Stable charges, structures and unlabelled values are HSE06's. A level at or just beyond an edge is of a localised state, and may lie inside the real gap, above all where HSE06's is too narrow. Another functional's values are for the same charges, from its own valence band, and may lie outside its own gap. They're left out where no such state was obtained in it, or its lowest isn't counted. A state isn't counted if a carrier has over 30% of its weight spread on the far half of the atoms, so shallow, hydrogen-like levels are missing, and such a donor or acceptor shows as charged across the gap. Nor is one in which the host breaks down at an extreme charge, by joining its anions with more holes than the parts bring or by further atoms leaving their sites, though most that have a milder charge's shape do count, as do most pairs with v_O at +2. Such states weren't searched in full. A state's energy is its cell's less the perfect cell's, with its electrons exchanged at the valence band's top and no reservoir for its atoms. Its nearest atoms are in Å from its middle. An atom's moment is the spin in its share of the cell, which can be a neighbour's dangling bond's. A small v is a vacancy.", "notes_with_values_in_HSE06_unless_they_name_another_method": ["Some of these results are doubtful; see the notes after them."], "band_gap_eV": {"HSE06": 5.69, "PBE0": 6.45, "r2SCAN": 4.59}, "binding_energies": {"at_fixed_charge": [{"reaction": "Mg_Hf(+1) + Sc_Hf(+1) → Mg_Hf–Sc_Hf(+2)", "doubt": "Undecided, since in HSE06 it would move by -1.2 eV with the rearranged states that aren't counted.", "binding_eV": {"HSE06": 0.68, "PBE0": 0.68}}, {"reaction": "Mg_Hf(+1) + Sc_Hf(0) → Mg_Hf–Sc_Hf(+1)", "doubt": "Undecided, since in HSE06 it would move by -0.6 eV with the rearranged states that aren't counted.", "binding_eV": {"HSE06": 0.57, "PBE0": 0.57}}, {"reaction": "Mg_Hf(+1) + Sc_Hf(-1) → Mg_Hf–Sc_Hf(0)", "binding_eV": {"HSE06": 0.68, "PBE0": 0.68}}, {"reaction": "Mg_Hf(0) + Sc_Hf(-1) → Mg_Hf–Sc_Hf(-1)", "binding_eV": {"HSE06": 0.3, "PBE0": 0.3, "r2SCAN": 0.28, "r2SCAN_in_the_large_cell": 0.28}}, {"reaction": "Mg_Hf(-2) + Sc_Hf(-1) → Mg_Hf–Sc_Hf(-3)", "binding_eV": {"HSE06": -0.35, "PBE0": -0.35, "r2SCAN": -0.35, "r2SCAN_in_the_large_cell": -0.35}}], "by_fermi_level_in_HSE06": [{"fermi_level": "the host's own trapped hole's", "reaction": "Mg_Hf(+2) + Sc_Hf(+1) + e⁻ → Mg_Hf–Sc_Hf(+2)", "doubt": "Undecided, since in HSE06 it would move by -2.0 eV with the rearranged states that aren't counted.", "binding_eV": {"HSE06": 0.63}}, {"fermi_level": "mid-gap", "reaction": "Mg_Hf(-2) + Sc_Hf(-1) → Mg_Hf–Sc_Hf(-3)", "binding_eV": {"HSE06": -0.35}}, {"fermi_level": "the conduction band's bottom", "reaction": "Mg_Hf(-2) + Sc_Hf(-1) → Mg_Hf–Sc_Hf(-3)", "binding_eV": {"HSE06": -0.35}}], "between_neutral_defects_in_HSE06": {"binding_eV": {"HSE06": 0.73}, "with_their_carriers_in_the_crystal": []}, "further_apart_in_r2SCAN": {"charge": -3, "about": "Some pairings beyond nearest neighbours, on the nearest pair's kinds of site, each relaxed once at its spin, with no search. A negative energy means that it's bound more strongly.", "pairings": [{"sites_apart_Å": 4.54, "energy_above_the_nearest_pair_eV": {"r2SCAN": -0.1}}]}}, "stable_charges_in_HSE06": [2, 1, 0, -1, -3], "charge_transition_levels": [{"transition": "(+2/+1)", "above_valence_band_eV": {"HSE06": 0.37, "PBE0": 0.76, "r2SCAN": -0.19}, "below_conduction_band_in_HSE06_eV": 5.32}, {"transition": "(+1/0)", "above_valence_band_eV": {"HSE06": 0.44, "PBE0": 0.83, "r2SCAN": -0.15, "r2SCAN_in_the_large_cell": -0.06}, "below_conduction_band_in_HSE06_eV": 5.24}, {"transition": "(0/-1)", "above_valence_band_eV": {"HSE06": 0.99, "PBE0": 1.37, "r2SCAN": 0.35, "r2SCAN_in_the_large_cell": 0.34}, "below_conduction_band_in_HSE06_eV": 4.7}, {"transition": "(-1/-3)", "above_valence_band_eV": {"HSE06": 1.65, "PBE0": 2.03, "r2SCAN": 0.79, "r2SCAN_in_the_large_cell": 0.8}, "below_conduction_band_in_HSE06_eV": 4.04}], "levels_of_metastable_charges_between": [{"transition": "(-1/-2)", "above_valence_band_eV": {"HSE06": 1.84, "r2SCAN": 0.85}, "below_conduction_band_in_HSE06_eV": 3.85}, {"transition": "(-2/-3)", "above_valence_band_eV": {"HSE06": 1.45, "r2SCAN": 0.73}, "below_conduction_band_in_HSE06_eV": 4.23}], "parts_alone": {"Mg_Hf": {"stable_charges_in_HSE06": [2, 1, 0, -2], "charge_transition_levels": [{"transition": "(+2/+1)", "above_valence_band_eV": {"HSE06": 0.16, "PBE0": 0.54}, "below_conduction_band_in_HSE06_eV": 5.53}, {"transition": "(+1/0)", "above_valence_band_eV": {"HSE06": 0.61, "PBE0": 0.99}, "below_conduction_band_in_HSE06_eV": 5.08}, {"transition": "(0/-2)", "above_valence_band_eV": {"HSE06": 1.32, "PBE0": 1.7, "r2SCAN": 0.48, "r2SCAN_in_the_large_cell": 0.48}, "below_conduction_band_in_HSE06_eV": 4.37}], "levels_of_metastable_charges_between": [{"transition": "(0/-1)", "above_valence_band_eV": {"HSE06": 1.61, "PBE0": 1.99, "r2SCAN": 0.58, "r2SCAN_in_the_large_cell": 0.6}, "below_conduction_band_in_HSE06_eV": 4.08}, {"transition": "(-1/-2)", "above_valence_band_eV": {"HSE06": 1.03, "PBE0": 1.42, "r2SCAN": 0.37, "r2SCAN_in_the_large_cell": 0.36}, "below_conduction_band_in_HSE06_eV": 4.66}]}, "Sc_Hf": {"stable_charges_in_HSE06": [1, 0, -1], "charge_transition_levels": [{"transition": "(+1/0)", "above_valence_band_eV": {"HSE06": 0.27, "PBE0": 0.65}, "below_conduction_band_in_HSE06_eV": 5.42}, {"transition": "(0/-1)", "above_valence_band_eV": {"HSE06": 0.56, "PBE0": 0.94}, "below_conduction_band_in_HSE06_eV": 5.13}]}}, "states": [{"method": "HSE06", "charge": 2, "stable_for_fermi_levels_eV": [0.0, 0.37], "net_spin_μB": 1, "structure": "One Mg lies 0.40 Å from a 7-fold site of Hf, with 7 O at 1.98 to 2.54 Å. One Sc lies on a 7-fold site of Hf, with 6 O at 2.05 to 2.21 Å. Those two atoms are 3.59 Å apart. Of the host's other atoms, these have drawn together: O–O from 2.79 to 1.31 Å. Its largest moments, in μB, are 0.84 on O, 0.81 on O, -0.45 on O and -0.41 on O. With opposed moments it may be a broken-symmetry stand-in, in which case the true spin state and the gaps to other spins may differ.", "energy_eV": {"HSE06": 27392.301}, "of_which_Kumagai_Oba_correction_eV": -0.353, "nearest_atoms": ["Mg -0.28 -1.17 1.33", "Sc 0.28 1.17 -1.33", "O -0.67 -2.53 -0.05", "O 1.67 -0.24 -1.86", "O -0.20 2.66 -2.66", "O -1.08 -2.57 2.62", "O -1.02 0.05 -0.20", "O -0.69 0.10 -2.88", "O -1.46 0.14 2.50", "O 2.10 2.13 -0.74", "O 1.64 -2.05 1.79", "O -0.58 2.73 -0.01", "O 1.18 0.51 1.67", "O 1.16 0.17 2.94"], "next_state_found": {"method": "HSE06", "higher_by_eV": {"HSE06": 0.01}, "net_spin_μB": 3, "structure": "One Mg lies 0.41 Å from a 7-fold site of Hf, with 7 O at 1.98 to 2.53 Å. One Sc lies on a 7-fold site of Hf, with 6 O at 2.05 to 2.22 Å. Those two atoms are 3.59 Å apart. Of the host's other atoms, these have drawn together: O–O from 2.79 to 1.31 Å. Its largest moments, in μB, are 0.86 on O, 0.81 on O, 0.45 on O and 0.43 on O."}}, {"method": "HSE06", "charge": 1, "stable_for_fermi_levels_eV": [0.37, 0.44], "net_spin_μB": 2, "structure": "One Mg lies 0.34 Å from a 7-fold site of Hf, with 7 O at 1.98 to 2.48 Å. One Sc lies on a 7-fold site of Hf, with 6 O at 2.05 to 2.21 Å. Those two atoms are 3.64 Å apart. Of the host's other atoms, these have drawn together: O–O from 2.79 to 1.31 Å. Its largest moments, in μB, are 0.81 on O, 0.44 on O and 0.42 on O.", "energy_eV": {"HSE06": 27392.673}, "of_which_Kumagai_Oba_correction_eV": -0.247, "nearest_atoms": ["Mg -0.19 -1.22 1.34", "Sc 0.19 1.22 -1.34", "O -0.74 -2.50 -0.06", "O 1.58 -0.19 -1.87", "O -1.08 0.09 -0.20", "O -0.30 2.71 -2.67", "O -1.16 -2.53 2.62", "O 1.69 -1.97 1.74", "O -0.78 0.16 -2.88", "O 2.01 2.18 -0.75", "O -0.66 2.77 -0.01", "O -1.53 0.18 2.50", "O 1.08 0.65 1.68", "O 1.07 0.22 2.92"], "next_state_found": {"method": "HSE06", "higher_by_eV": {"HSE06": 0.0}, "net_spin_μB": 0, "structure": "One Mg lies 0.34 Å from a 7-fold site of Hf, with 7 O at 1.98 to 2.48 Å. One Sc lies on a 7-fold site of Hf, with 6 O at 2.05 to 2.21 Å. Those two atoms are 3.64 Å apart. Of the host's other atoms, these have drawn together: O–O from 2.79 to 1.31 Å. Its largest moments, in μB, are -0.81 on O, 0.45 on O and 0.42 on O. With opposed moments it may be a broken-symmetry stand-in, in which case the true spin state and the gaps to other spins may differ."}}, {"method": "HSE06", "charge": 0, "stable_for_fermi_levels_eV": [0.44, 0.99], "net_spin_μB": 1, "structure": "One Mg lies 0.32 Å from a 7-fold site of Hf, with 7 O at 1.99 to 2.44 Å. One Sc lies on a 7-fold site of Hf, with 7 O at 2.10 to 2.27 Å. Those two atoms are 3.70 Å apart. Of the host's other atoms, these have drawn together: O–O from 2.79 to 1.31 Å. Of the host's other atoms, these have drawn apart: Hf–O from 2.14 to 3.16 Å. Its largest moments, in μB, are 0.44 on O and 0.43 on O.", "energy_eV": {"HSE06": 27393.118}, "of_which_Kumagai_Oba_correction_eV": 0, "nearest_atoms": ["Mg 0.19 -1.26 -1.34", "Sc -0.19 1.26 1.34", "O -0.36 -2.53 -2.76", "O -0.77 -2.59 -0.09", "O 2.07 -2.03 -0.98", "O 1.62 2.29 1.60", "O -0.74 2.68 -0.13", "O 0.75 0.35 3.02", "O -1.18 2.73 2.51", "O -1.69 0.05 2.34", "O -1.18 0.09 -0.27", "O -0.60 0.07 -2.95", "O 1.46 0.60 -1.03", "O 1.44 0.16 0.20"], "next_state_found": {"method": "HSE06", "higher_by_eV": {"HSE06": 0.02}, "net_spin_μB": 1, "structure": "One Mg lies 0.33 Å from a 7-fold site of Hf, with 7 O at 1.98 to 2.46 Å. One Sc lies on a 7-fold site of Hf, with 7 O at 2.05 to 2.32 Å. Those two atoms are 3.47 Å apart. Of the host's other atoms, these have drawn together: O–O from 2.79 to 1.31 Å. Of the host's other atoms, these have drawn apart: Hf–O from 2.14 to 3.12 Å. Its largest moments, in μB, are 0.44 on O and 0.43 on O."}}, {"method": "HSE06", "charge": -1, "stable_for_fermi_levels_eV": [0.99, 1.65], "net_spin_μB": 0, "structure": "One Mg lies on a 7-fold site of Hf, with 7 O at 2.03 to 2.29 Å. One Sc lies on a 7-fold site of Hf, with 6 O at 2.07 to 2.25 Å. Those two atoms are 3.63 Å apart. Of the host's other atoms, these have drawn together: O–O from 2.79 to 1.45 Å.", "energy_eV": {"HSE06": 27394.109}, "of_which_Kumagai_Oba_correction_eV": 0.411, "nearest_atoms": ["Mg -0.21 -1.21 1.34", "Sc 0.21 1.21 -1.34", "O -0.83 -2.52 -0.07", "O 0.96 0.47 1.54", "O 1.59 -2.14 1.71", "O -0.40 2.66 -2.68", "O 1.44 -0.35 -1.91", "O 1.97 2.15 -0.80", "O -1.21 0.08 -0.27", "O -1.26 -2.58 2.60", "O -0.87 0.11 -2.92", "O -0.79 2.74 -0.03", "O -1.70 0.13 2.45", "O 0.90 0.03 2.92"], "next_state_found": {"method": "HSE06", "higher_by_eV": {"HSE06": 0.02}, "net_spin_μB": 0, "structure": "One Sc lies on a 7-fold site of Hf, with 7 O at 2.06 to 2.26 Å. One Mg lies on a 7-fold site of Hf, with 6 O at 2.04 to 2.33 Å. Those two atoms are 3.65 Å apart. Of the host's other atoms, these have drawn together: O–O from 2.79 to 1.44 Å."}}, {"method": "HSE06", "charge": -2, "stable_for_fermi_levels_eV": null, "net_spin_μB": 1, "structure": "One Mg lies on a 7-fold site of Hf, with 7 O at 2.01 to 2.56 Å. One Sc lies on a 7-fold site of Hf, with 7 O at 2.04 to 2.25 Å. Those two atoms are 4.09 Å apart. Its largest moments, in μB, are 0.89 on O.", "energy_eV": {"HSE06": 27395.945}, "of_which_Kumagai_Oba_correction_eV": 0.995}, {"method": "HSE06", "charge": -3, "stable_for_fermi_levels_eV": [1.65, 5.69], "net_spin_μB": 0, "structure": "One Mg lies on a 7-fold site of Hf, with 7 O at 2.01 to 2.51 Å. One Sc lies on a 7-fold site of Hf, with 7 O at 2.05 to 2.34 Å. Those two atoms are 3.94 Å apart.", "energy_eV": {"HSE06": 27397.399}, "of_which_Kumagai_Oba_correction_eV": 1.782, "nearest_atoms": ["Mg -0.18 1.46 1.31", "Sc 0.18 -1.46 -1.31", "O 1.52 0.41 1.58", "O 1.94 -0.42 -1.07", "O 0.90 3.04 0.53", "O 1.35 -3.02 -2.08", "O 0.94 -2.18 0.56", "O 0.51 2.18 3.22", "O -0.95 0.08 -0.17", "O -0.48 -0.01 -2.80", "O -1.42 -2.63 -0.35", "O -1.37 -0.08 2.49", "O -1.87 2.65 2.27", "O -0.99 -2.56 -3.01", "O -1.48 2.66 -0.47"], "next_state_found": {"method": "HSE06", "higher_by_eV": {"HSE06": 0.05}, "net_spin_μB": 0, "structure": "One Mg lies on a 7-fold site of Hf, with 7 O at 2.02 to 2.53 Å. One Sc lies on a 7-fold site of Hf, with 7 O at 1.98 to 2.41 Å. Those two atoms are 3.78 Å apart."}}], "search": {"charges_tried": [-5, -4, -3, -2, -1, 0, 1, 2], "r2SCAN_relaxations_in_the_small_cell": 460, "r2SCAN_relaxations_in_the_main_cell": 55, "HSE06_relaxations": 53}, "host_crystal": {"lattice": "relaxed in r²SCAN", "primitive_cell_Å": ["5.1140 0.0000 -0.0063", "0.0000 5.1815 0.0000", "-0.8642 0.0000 5.2243"], "atoms_Å": ["Hf 0.8923 0.2168 1.5230", "Hf 3.3574 4.9648 3.6950", "Hf 3.7896 2.8075 1.0828", "Hf 0.4602 2.3740 4.1351", "O -0.1845 3.8465 2.7241", "O 4.4343 1.3350 2.4938", "O 4.0022 1.2557 5.1060", "O 0.2476 3.9258 0.1120", "O 1.6318 0.8613 3.4243", "O 2.6180 4.3202 1.7937", "O 2.1859 3.4521 4.4058", "O 2.0639 1.7294 0.8121"], "static_permittivity_in_r2SCAN_xx_yy_zz": [19.8, 18.3, 15.0], "supercells": {"small": {"atoms": 96, "nearest_image_Å": 10.6}, "main": {"atoms": 144, "nearest_image_Å": 12.4, "matrix": [[-1, 2, -1], [1, 2, 1], [2, -1, -1]], "k_point": [0.23, -0.23, -0.208]}, "large": {"atoms": 288, "nearest_image_Å": 15.9}}}, "notes_on_the_results": {"notes_with_values_in_HSE06_unless_they_name_another_method": ["Mg_Hf–Sc_Hf(+2) has another spin within 0.1 eV, so its spin is undecided.", "Mg_Hf–Sc_Hf(+2) has more bonds between the host's anions than at -3, so its further holes may be held by the rearranged host as much as by the defect.", "Mg_Hf–Sc_Hf(+1) has another spin within 0.1 eV, so its spin is undecided.", "Mg_Hf–Sc_Hf(+1) has more bonds between the host's anions than at -3, so its further holes may be held by the rearranged host as much as by the defect.", "Mg_Hf(+2) has more bonds between the host's anions than at -2, so its further holes may be held by the rearranged host as much as by the defect.", "Mg_Hf(+1) has more bonds between the host's anions than at -2, so its further holes may be held by the rearranged host as much as by the defect.", "Mg_Hf(+1) has a state in which atoms of the host have joined or left their sites to take the further holes, which isn't counted. It would lie under the less positive charges for a Fermi level below 0.79 eV. The state that is given lies 0.19 eV above it.", "Mg_Hf(+2) has a state in which atoms of the host have joined or left their sites to take the further holes, which isn't counted. It would lie under the less positive charges for a Fermi level below 0.81 eV. The state that is given lies 0.86 eV above it.", "Sc_Hf(+1) has a state in which atoms of the host have joined or left their sites to take the further holes, which isn't counted. It would lie under the less positive charges for a Fermi level below 0.90 eV. The state that is given lies 0.98 eV above it.", "Sc_Hf(+2) has a state in which atoms of the host have joined or left their sites to take the further holes, which isn't counted. It would lie under the less positive charges for a Fermi level below 0.68 eV.", "In HSE06 the host traps a hole by itself, 0.10 eV from the band's edge, so a further one that a defect holds no more than 0.05 eV deeper isn't counted."]}, "run_times": ["search of many r²SCAN relaxations, four at a time, in the small cell, 11 runs (96 atoms): 1,388 to 5,056 s each on 16 vCPUs (AMD EPYC).", "r²SCAN relaxation, in the main cell, 57 runs: 79 to 608 s each on 8 vCPUs (AMD EPYC, Intel Xeon).", "HSE06 band edges, in the primitive cell (12 atoms): 17 s on 32 vCPUs (AMD EPYC).", "r²SCAN band edges, in the primitive cell, 2 runs (12 atoms): 8 to 42 s each on 32 vCPUs (AMD EPYC).", "HSE06 relaxation, in the main cell, 54 runs: 7 to 55 s each on one H100.", "r²SCAN relaxation, in the large cell: 94 s on 32 vCPUs (AMD EPYC).", "r²SCAN relaxation, in the large cell, 5 runs: 7 to 31 s each on one H100.", "PBE0 relaxation, in the main cell, 6 runs: 6 to 17 s each on one H100.", "PBE0 band edges, in the primitive cell (12 atoms): 15 s on 32 vCPUs (AMD EPYC)."]}